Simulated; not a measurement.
{"formula": "Sr2ScGaS5", "space_group": "Cmc2_1", "property": "point defect", "of": {"defect": "Mg on Ga's site"}, "method": {"name": "r²SCAN supercell at one k-point, searched from several starting structures in PBEsol, corrected for its size, and set against HSE06's band edges", "program": "VASP 6.6.1, with our DFT code for the band edges and the permittivity, and pydefect 0.10.1 for the correction", "known_error": "Twenty-four acceptors' levels were 0.26 eV from measured ones on average, and mostly too deep, and localised holes were up to 0.8 eV too deep; formation energies were 0.5 eV off for Schottky and Frenkel pairs, nearly all in halides, and a like calculation of neutral oxygen vacancies was 0.8 eV off."}, "notes": ["Charges from +1 to −1 were calculated, in a supercell of 54 atoms whose images lie 10.5 Å apart. There, at one mean-value k-point, away from Γ, VASP relaxed ten defect structures with PBEsol, and then, with r²SCAN, the best at each charge that the defect held. A relaxation stops, often at its first step in the second functional, once it is predicted to gain under 4 meV more in the first or 8 meV in the second, and that gain is counted. One that runs out of steps may have up to 50 meV left. The size correction (after Kumagai and Oba) uses a static permittivity of 12.9 to 14.4 by axis.", "The remaining notes are on the crystal's structure and ground state.", "The gap in r²SCAN is typically 20 to 30% too narrow, by our tests."], "caution": "Some of these results are doubtful; see the notes after them.", "structure": {"cell": {"a": 3.861, "b": 17.436, "c": 12.265}, "sites": [["Sr", "4a", 0, 0.1177, 0], ["Sr", "4a", 0, 0.1299, 0.3634], ["Sc", "4a", 0, 0.2101, 0.6566], ["Ga", "4a", 0, 0.4404, 0.2476], ["S", "4a", 0, 0.0502, 0.6421], ["S", "4a", 0, 0.2919, 0.0191], ["S", "4a", 0, 0.3131, 0.3046], ["S", "4a", 0, 0.3509, 0.678], ["S", "4a", 0, 0.4989, 0.9062]], "relaxed_in": "r²SCAN", "starting_structure": "a calculated one from the Alexandria database"}, "values": {"host_band_gap_eV": 2.93, "stable_charges": [1, 0, -1], "transition_levels": [{"charges": "+1/0", "above_valence_band_eV": null, "below_conduction_band_eV": null}, {"charges": "0/-1", "above_valence_band_eV": 0.58, "below_conduction_band_eV": 2.35, "kind": "hole localised at the defect"}], "formation_energy_with_fermi_level_at_valence_band_top_eV": {"+1": 1.0, "0": 1.04, "-1": 1.63}, "formation_energy_with_fermi_level_in_mid_gap_eV": 0.16, "growth_for_these_energies": {"favours_the_defect": "most", "chemical_potentials_from_elements_at_0_K_eV": {"Mg": -3.35, "Ga": -2.36}, "in_equilibrium_with": ["the phases into which the crystal would decompose, in its place", "elemental S", "solid SrS from the Materials Project", "solid SrGa₂S₄ from the Materials Project", "solid MgS from the Materials Project"]}, "unpaired_electrons": {"+1": 0, "0": 1, "-1": 0}, "capture_of_a_carrier": {"charge_before": 0, "captures": "electron", "zero_phonon_line_eV": 2.35, "relaxation_energy_eV": 0.91, "mean_phonon_energy_meV": 28, "huang_rhys_factor": 32.8, "classical_barrier_to_nonradiative_capture_eV": 0.57, "emission_peak_if_radiative_eV": 1.44, "emission_width_at_300_K_eV": 0.53}}, "ground_state": {"method": "r²SCAN", "program": "our DFT code", "energy_above_hull_meV_per_atom": 13, "magnetic_order": "none"}, "notes_on_the_results": {"notes": ["Aligned by the mean electrostatic potential, HSE06's valence-band top lies 0.39 eV below r²SCAN's, and its conduction-band bottom 0.26 eV above r²SCAN's, whose gap is 2.29 eV with the supercell's settings. Unless it is said below, a deep level stays put while those edges move, so its depth changes by that edge's shift.", "The level (+1/0) isn't settled, since if the localised hole comes out too deep, it comes out too near the valence band. The crossing (+1/−1) doesn't depend on that, and lies 0.31 eV above the valence-band top. At the level (0/−1) the hole is localised on a pair of S that were 3.59 Å apart. Its energy is taken from the orbital that it empties, in the distorted cell with that orbital filled, since r²SCAN would spread it out, and moves with the valence-band top from r²SCAN to HSE06.", "At a charge of −1, it has 4 S at 2.35 to 2.49 Å, where Ga had 4 S at 2.22 to 2.33 Å. At a charge of +1, it has 5 S at 2.32 to 2.67 Å, where Ga had 4 S at 2.22 to 2.33 Å, and lies 0.9 Å off the site, and 2 S atoms have moved 0.9 to 1.1 Å off their sites, and two S have formed a bond of 2.11 Å. At a charge of 0 the defect has the localised hole. It is shared by two S, which close from 3.59 to 3.09 Å and hold 46% and 32% of its orbital.", "These energies put the crystal 13 meV per atom above its competing phases of other formulas, which is within the functional's error, so it is taken as level with them, which narrows the chemical potentials' range or fixes them.", "At a charge of 0 the defect can capture an electron from the conduction-band bottom, which frees 2.35 eV. The atoms then move, by 4.0 amu^½ Å in mass-weighted distance, and give 0.91 eV to phonons, so the emission peaks at 1.44 eV. Of that relaxation, 0.19 eV is the correction for the cell's size, mostly for the ions' polarisation beyond it. The motion and its forces are only those within the cell. By the forces that set off that motion, the phonons' mean energy is 28 meV, and so the Huang–Rhys factor is 33. That makes the band 0.37 eV wide at half its height in the cold, and 0.53 eV at 300 K. The two states' parabolas cross 0.57 eV up, which is the classical barrier to capture without light. Any error in HSE06's gap passes into these energies. Stiff modes rule the phonons' mean energy, so the Huang–Rhys factor is a lower bound. In our tests in GaN, this method's emission peaks were 0.15 to 0.9 eV too low.", "By this method a hole also traps itself in the perfect crystal, by 0.15 eV, so no more than the rest of its depth binds it to the defect.", "These numbers aren't settled, and are only for information. Counted from the valence-band top, the runs put the level (+1/0) at 0.04 eV.", "With the Fermi level less than 1.30 eV below the conduction-band bottom its energy is below zero, so it would form until it had pushed the Fermi level back.", "The charge 0 is stable by only 0.27 eV, which is within this method's error, so it may not be stable at all. This Mg has no valence electron left to give once the defect's charge is −1, so at +1 the further holes are on the host's atoms. Only the nearest neighbours are listed, so longer bonds may be left out. HSE06 often makes so wide a gap too narrow, by a few tenths of an eV or, in the widest, by over 2 eV, so levels may lie further from one edge or both than is given, and one just inside the true gap may be missed. The edges' error also passes into the formation energies of charged states, and of those with a shallow or localised carrier."]}, "run_times": {"this_property": ["Our DFT code, r²SCAN single point (18 atoms, 24 k-points): 8 s on 4 vCPUs (AMD EPYC).", "Our DFT code, HSE06 single point (18 atoms, 24 k-points): 2.7 min on 16 vCPUs (Intel Xeon).", "Our DFT code, r²SCAN single point with band energies (18 atoms, 81 k-points, bands at 4 k-points): 87 s on 4 vCPUs (Intel Xeon).", "Our DFT code, r²SCAN DFPT Γ-point phonons, permittivity and Born charges with their ground state (18 atoms, 40 k-points, further k-points of its own for the field's response): 88 s on 16 vCPUs (AMD EPYC).", "pydefect, finite-size charge corrections, 16 runs: 2 to 3 s each on 4 vCPUs (AMD EPYC), summing to 38 s.", "Its runs, timed or not, include those on the perfect crystal, and any on an element, but not those behind its hull of competing phases."]}}